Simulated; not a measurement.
{"material": "GeSe on ZrNI", "family": "stacked monolayers of unlike semiconductors", "design": {"first": "ZrNI", "second": "GeSe"}, "what": "The band offsets of one monolayer on another. The barrier for an electron is the second sheet's conduction edge less the first's, and for a hole the first's valence edge less the second's. Where a sheet's two faces are of different elements, the one named last faces the other sheet. A polar sheet's free structure may be given either way up. No sheet's stability was tested. Structures are Cartesian, in Å.", "method": "Each free sheet is relaxed in r²SCAN+rVV10 within its structure type, after a rough relaxation in PBEsol. Its band edges against the vacuum are HSE06's, with r²SCAN's shift by spin–orbit coupling. A slightly strained common cell, relaxed in r²SCAN+rVV10, adds the dipole that joining makes. It stands for a twisted or incommensurate stack, on which the spacing and binding depend. The sheets' mixing of states and screening of each other are left out, as are excitons, and an alloy is one ordered cell. All is in VASP, without spin polarisation.", "check_against_measurements": {"summary": "No barrier for electrons was scored against a measurement in this family. Five between dichalcogenides of Mo, W or Pt were missed by 0.07 eV on average (Baranowski 2017, Li 2021, Catanzaro 2023, Zhao 2024, Zhang 2025). The one that was found for another sheet, from MoS₂ into BN, is converted from two measurements for holes that disagree (Xing 2020, Huberich 2026), and the calculation is 1.3 eV under their mean. The barrier for holes failed its check, mostly through doubtful measurements that it missed by up to 2.8 eV, as from WSe₂ into SnS₂ (Zribi 2019). It was 0.4 to 0.5 eV too small into BN from three dichalcogenides (Ulstrup 2019, Sushko 2020, Magorrian 2022), and 0.4 too large from MoSe₂ into PbI₂ (Xiao 2020). From WS₂ into GaS it is 0.97 eV, against 0.58 for stoichiometric GaS and 0.92 for a sulphur-poor film (Lu 2021). The least change below is a guess from those misses. No binding energy was checked.", "properties": {"barrier for electrons": {"bar": "unchecked", "least_change_taken_as_resolved": "0.6 eV"}}, "failed": {"barrier for holes": "an error in a change of 1.12 eV, against a bar of 0.35 and 1.07 for predicting no change, mostly through three doubtful measurements among nine"}}, "caution": "Some of these results are doubtful; see the notes after them.", "first": {"name": "ZrNI", "formula": "ZrNI", "structure_type": "like β-ZrNCl", "edges_against_the_facing_vacuum_eV": {"r2SCAN": {"valence": -5.432, "conduction": -4.397}, "HSE06": {"valence": -5.728, "conduction": -4.191}, "HSE06_with_spin_orbit_shift": {"valence": -5.343, "conduction": -4.175}}, "edges_in_this_cell's_zone": ["Γ", "K"], "gap_eV": 1.168, "least_direct_gap_eV": 2.398, "vacuum_rise_from_far_to_facing_side_eV": -0.0, "before_relaxing": {"symbols": ["I", "Zr", "N", "N", "Zr", "I"], "cell": [[3.62, 0.0, 0.0], [-1.81, 3.135012, 0.0], [0.0, 0.0, 21.206068]], "positions": [[1.81, 1.045004, 7.0], [0.0, 0.0, 9.303034], [-0.0, 2.090008, 9.753034], [0.0, 0.0, 11.453034], [-0.0, 2.090008, 11.903034], [1.81, 1.045004, 14.206068]]}, "relaxed": {"symbols": ["I", "Zr", "N", "N", "Zr", "I"], "cell": [[3.727446, 0.0, 0.0], [-1.863723, 3.228063, 0.0], [0.0, 0.0, 20.955264]], "positions": [[1.863723, 1.076021, 7.0], [0.0, -0.0, 9.203664], [0.0, 2.152042, 9.609057], [0.0, -0.0, 11.346207], [0.0, 2.152042, 11.7516], [1.863723, 1.076021, 13.955264]]}}, "second": {"name": "GeSe", "formula": "GeSe", "structure_type": "puckered, like black phosphorus", "edges_against_the_facing_vacuum_eV": {"r2SCAN": {"valence": -4.908, "conduction": -3.314}, "HSE06": {"valence": -5.065, "conduction": -3.193}, "HSE06_with_spin_orbit_shift": {"valence": -5.048, "conduction": -3.229}}, "edges_in_this_cell's_zone": ["0.55 Å⁻¹ from Γ", "0.65 Å⁻¹ from Γ"], "gap_eV": 1.819, "least_direct_gap_eV": 2.076, "vacuum_rise_from_far_to_facing_side_eV": -0.0, "before_relaxing": {"symbols": ["Ge", "Se", "Ge", "Se"], "cell": [[3.96, 0.0, 0.0], [0.0, 4.368, 0.0], [0.0, 0.0, 16.544]], "positions": [[0.0, 0.17472, 9.544], [1.98, 2.00928, 9.544], [1.98, 2.35872, 7.0], [0.0, -0.17472, 7.0]]}, "relaxed": {"symbols": ["Ge", "Se", "Ge", "Se"], "cell": [[3.786147, 0.0, 0.0], [0.0, 4.580577, 0.0], [0.0, 0.0, 16.58345]], "positions": [[0.0, 0.279277, 9.58345], [1.893074, 2.011011, 9.462981], [1.893074, 2.569566, 7.0], [0.0, 4.3013, 7.120468]]}}, "alignment": "type II, with electrons in ZrNI and holes in GeSe, 0.75 eV apart", "barriers_from_first_into_second_eV": {"electron": 1.065, "hole": -0.414}, "stack": {"principal_strains": [[0.0079, -0.0266], [0.0289, -0.0077]], "spacing_A": 3.543, "rigid_binding_meV_per_A2": 16.95, "rise_of_second_sheet_by_the_dipole_eV": 0.119, "before_relaxing": {"symbols": ["I", "Zr", "N", "N", "Zr", "I", "I", "Zr", "N", "N", "Zr", "I", "I", "Zr", "N", "N", "Zr", "I", "I", "Zr", "N", "N", "Zr", "I", "I", "Zr", "N", "N", "Zr", "I", "I", "Zr", "N", "N", "Zr", "I", "I", "Zr", "N", "N", "Zr", "I", "I", "Zr", "N", "N", "Zr", "I", "I", "Zr", "N", "N", "Zr", "I", "I", "Zr", "N", "N", "Zr", "I", "I", "Zr", "N", "N", "Zr", "I", "I", "Zr", "N", "N", "Zr", "I", "Ge", "Se", "Ge", "Se", "Ge", "Se", "Ge", "Se", "Ge", "Se", "Ge", "Se", "Ge", "Se", "Ge", "Se", "Ge", "Se", "Ge", "Se", "Ge", "Se", "Ge", "Se", "Ge", "Se", "Ge", "Se", "Ge", "Se", "Ge", "Se"], "cell": [[7.513822, 0.0, 0.0], [0.0, 18.8526, 0.0], [0.0, 0.0, 27.435714]], "positions": [[3.756911, 4.189467, 7.0], [5.635367, 3.1421, 9.203664], [3.756911, 2.094733, 9.609057], [5.635367, 3.1421, 11.346207], [3.756911, 2.094733, 11.7516], [3.756911, 4.189467, 13.955264], [1.878456, 1.047367, 7.0], [3.756911, -0.0, 9.203664], [1.878456, 17.805233, 9.609057], [3.756911, -0.0, 11.346207], [1.878456, 17.805233, 11.7516], [1.878456, 1.047367, 13.955264], [3.756911, 10.473666, 7.0], [5.635367, 9.4263, 9.203664], [3.756911, 8.378933, 9.609057], [5.635367, 9.4263, 11.346207], [3.756911, 8.378933, 11.7516], [3.756911, 10.473666, 13.955264], [1.878456, 7.331567, 7.0], [3.756911, 6.2842, 9.203664], [1.878456, 5.236833, 9.609057], [3.756911, 6.2842, 11.346207], [1.878456, 5.236833, 11.7516], [1.878456, 7.331567, 13.955264], [0.0, 4.189467, 7.0], [1.878456, 3.1421, 9.203664], [0.0, 2.094733, 9.609057], [1.878456, 3.1421, 11.346207], [0.0, 2.094733, 11.7516], [0.0, 4.189467, 13.955264], [5.635367, 1.047367, 7.0], [0.0, 0.0, 9.203664], [5.635367, 17.805233, 9.609057], [0.0, 0.0, 11.346207], [5.635367, 17.805233, 11.7516], [5.635367, 1.047367, 13.955264], [3.756911, 16.757866, 7.0], [5.635367, 15.7105, 9.203664], [3.756911, 14.663133, 9.609057], [5.635367, 15.7105, 11.346207], [3.756911, 14.663133, 11.7516], [3.756911, 16.757866, 13.955264], [1.878456, 13.615766, 7.0], [3.756911, 12.5684, 9.203664], [1.878456, 11.521033, 9.609057], [3.756911, 12.5684, 11.346207], [1.878456, 11.521033, 11.7516], [1.878456, 13.615766, 13.955264], [0.0, 10.473666, 7.0], [1.878456, 9.4263, 9.203664], [0.0, 8.378933, 9.609057], [1.878456, 9.4263, 11.346207], [0.0, 8.378933, 11.7516], [0.0, 10.473666, 13.955264], [5.635367, 7.331567, 7.0], [0.0, 6.2842, 9.203664], [5.635367, 5.236833, 9.609057], [0.0, 6.2842, 11.346207], [5.635367, 5.236833, 11.7516], [5.635367, 7.331567, 13.955264], [0.0, 16.757866, 7.0], [1.878456, 15.7105, 9.203664], [0.0, 14.663133, 9.609057], [1.878456, 15.7105, 11.346207], [0.0, 14.663133, 11.7516], [0.0, 16.757866, 13.955264], [5.635367, 13.615766, 7.0], [0.0, 12.5684, 9.203664], [5.635367, 11.521033, 9.609057], [0.0, 12.5684, 11.346207], [5.635367, 11.521033, 11.7516], [5.635367, 13.615766, 13.955264], [0.31, 0.45736, 17.852264], [2.188456, 2.239214, 17.972733], [2.188456, 2.813935, 20.435714], [0.31, 4.59579, 20.315246], [0.31, 5.17051, 17.852264], [2.188456, 6.952364, 17.972733], [2.188456, 7.527085, 20.435714], [0.31, 9.30894, 20.315246], [0.31, 9.88366, 17.852264], [2.188456, 11.665514, 17.972733], [2.188456, 12.240235, 20.435714], [0.31, 14.02209, 20.315246], [0.31, 14.59681, 17.852264], [2.188456, 16.378664, 17.972733], [2.188456, 16.953385, 20.435714], [0.31, 18.73524, 20.315246], [4.066911, 0.45736, 17.852264], [5.945367, 2.239214, 17.972733], [5.945367, 2.813935, 20.435714], [4.066911, 4.59579, 20.315246], [4.066911, 5.17051, 17.852264], [5.945367, 6.952364, 17.972733], [5.945367, 7.527085, 20.435714], [4.066911, 9.30894, 20.315246], [4.066911, 9.88366, 17.852264], [5.945367, 11.665514, 17.972733], [5.945367, 12.240235, 20.435714], [4.066911, 14.02209, 20.315246], [4.066911, 14.59681, 17.852264], [5.945367, 16.378664, 17.972733], [5.945367, 16.953385, 20.435714], [4.066911, 18.73524, 20.315246]]}, "relaxed": {"symbols": ["I", "Zr", "N", "N", "Zr", "I", "I", "Zr", "N", "N", "Zr", "I", "I", "Zr", "N", "N", "Zr", "I", "I", "Zr", "N", "N", "Zr", "I", "I", "Zr", "N", "N", "Zr", "I", "I", "Zr", "N", "N", "Zr", "I", "I", "Zr", "N", "N", "Zr", "I", "I", "Zr", "N", "N", "Zr", "I", "I", "Zr", "N", "N", "Zr", "I", "I", "Zr", "N", "N", "Zr", "I", "I", "Zr", "N", "N", "Zr", "I", "I", "Zr", "N", "N", "Zr", "I", "Ge", "Se", "Ge", "Se", "Ge", "Se", "Ge", "Se", "Ge", "Se", "Ge", "Se", "Ge", "Se", "Ge", "Se", "Ge", "Se", "Ge", "Se", "Ge", "Se", "Ge", "Se", "Ge", "Se", "Ge", "Se", "Ge", "Se", "Ge", "Se"], "cell": [[7.513822, 0.0, 0.0], [0.0, 18.8526, 0.0], [0.0, 0.0, 27.167022]], "positions": [[3.756076, 4.191142, 7.000702], [5.633703, 3.143928, 9.21579], [3.755609, 2.113448, 9.629499], [5.63326, 3.12218, 11.375597], [3.755009, 2.092534, 11.786521], [3.751921, 4.181263, 14.008351], [1.877487, 1.049099, 7.000654], [3.756071, -0.000467, 9.216122], [1.877313, 17.823943, 9.631192], [3.755957, -0.021121, 11.377924], [1.877854, 17.800778, 11.793385], [1.879749, 1.041428, 14.006469], [3.756066, 10.475602, 7.000721], [5.634469, 9.429239, 9.215051], [3.756144, 8.398195, 9.629292], [5.634374, 9.409897, 11.375524], [3.75553, 8.375893, 11.786395], [3.75319, 10.479781, 13.99997], [1.877648, 7.333162, 7.0], [3.755669, 6.285364, 9.215435], [1.877103, 5.257665, 9.629268], [3.754803, 6.26201, 11.375657], [1.876037, 5.235143, 11.788591], [1.871699, 7.335413, 14.001376], [-0.000835, 4.191142, 7.000701], [1.87679, 3.143926, 9.21579], [-0.001303, 2.113446, 9.6295], [1.876348, 3.12218, 11.375596], [-0.0019, 2.092528, 11.786518], [-0.00499, 4.181262, 14.008352], [5.634398, 1.049099, 7.000655], [-0.000833, -0.000466, 9.216128], [5.634226, 17.823943, 9.631192], [-0.000954, -0.021121, 11.377925], [5.634771, 17.800772, 11.793388], [5.63666, 1.041429, 14.006471], [3.755957, 16.759219, 7.000043], [5.634894, 15.712258, 9.217543], [3.756555, 14.685659, 9.631148], [5.635553, 15.689217, 11.379375], [3.757187, 14.663108, 11.795362], [3.761398, 16.758937, 14.018382], [1.877538, 13.617796, 7.000424], [3.756159, 12.57383, 9.215399], [1.877675, 11.542822, 9.628837], [3.756519, 12.552607, 11.376224], [1.877918, 11.524093, 11.785783], [1.881238, 13.615817, 14.017964], [-0.000844, 10.4756, 7.000722], [1.877563, 9.429236, 9.215051], [-0.000767, 8.398195, 9.629293], [1.877464, 9.409897, 11.375523], [-0.001379, 8.375889, 11.7864], [-0.003721, 10.479782, 13.999969], [5.63456, 7.333163, 7.0], [-0.001244, 6.28536, 9.215439], [5.634013, 5.257664, 9.629269], [-0.002108, 6.262009, 11.375659], [5.632952, 5.235144, 11.788589], [5.628609, 7.335413, 14.001373], [-0.000955, 16.759219, 7.000043], [1.877988, 15.712263, 9.217537], [-0.000357, 14.685659, 9.631148], [1.878644, 15.689216, 11.379375], [0.000267, 14.663107, 11.795366], [0.004489, 16.758936, 14.018383], [5.634449, 13.617797, 7.000424], [-0.000757, 12.573827, 9.215398], [5.634586, 11.542821, 9.628838], [-0.000392, 12.552606, 11.376225], [5.63483, 11.524094, 11.785779], [5.638148, 13.615816, 14.017964], [0.311777, 0.483088, 17.54101], [2.189547, 2.230826, 17.68944], [2.190665, 2.832396, 20.152852], [0.311671, 4.567035, 20.021074], [0.318719, 5.196024, 17.567171], [2.197646, 6.936005, 17.714613], [2.192778, 7.549817, 20.167022], [0.3126, 9.283636, 20.021791], [0.316035, 9.895335, 17.55751], [2.189196, 11.642032, 17.676235], [2.189244, 12.25458, 20.140678], [0.310878, 13.991329, 19.999649], [0.310069, 14.618793, 17.540805], [2.185094, 16.360192, 17.685419], [2.188545, 16.973316, 20.144987], [0.309918, 18.709638, 19.998469], [4.068677, 0.483105, 17.540962], [5.946501, 2.230787, 17.689563], [5.947578, 2.832386, 20.152903], [4.06859, 4.567032, 20.021071], [4.075636, 5.196039, 17.56717], [5.954562, 6.936018, 17.714594], [5.949668, 7.549828, 20.166996], [4.0695, 9.283637, 20.021805], [4.072923, 9.895358, 17.557529], [5.946112, 11.642025, 17.676232], [5.946162, 12.25458, 20.140679], [4.067801, 13.99133, 19.999687], [4.067012, 14.618783, 17.54094], [5.942005, 16.360202, 17.685428], [5.945462, 16.97345, 20.145], [4.066762, 18.709644, 19.998446]]}}, "notes_on_the_results": {"warnings": ["One barrier is too near zero for this method to settle the type of alignment."]}, "run_times": ["r²SCAN+rVV10 relaxation of a free sheet in VASP, on 9×9 k-points (6 atoms): 434 s on 16 vCPUs (AMD EPYC).", "r²SCAN and HSE06 bands of a free sheet in VASP, on 12×12 k-points (6 atoms): 520 s on 16 vCPUs (AMD EPYC).", "r²SCAN bands of a free sheet with spin–orbit coupling in VASP, on 24×24 k-points (6 atoms): 272 s on 16 vCPUs (Intel Xeon).", "r²SCAN+rVV10 relaxation of a free sheet in VASP, on 8×8 k-points (4 atoms): 1,366 s on 16 vCPUs (AMD EPYC).", "r²SCAN and HSE06 bands of a free sheet in VASP, on 12×10 k-points (4 atoms): 320 s on 16 vCPUs (AMD EPYC).", "r²SCAN bands of a free sheet with spin–orbit coupling in VASP, on 36×30 k-points (4 atoms): 1,749 s on 16 vCPUs (AMD EPYC).", "r²SCAN+rVV10 search for the stack's spacing in VASP, on 3×2 k-points (104 atoms): 7,259 s on 60 vCPUs (AMD EPYC).", "r²SCAN+rVV10 relaxation of the stack in VASP, on 3×2 k-points (104 atoms): 4,505 s on 60 vCPUs (AMD EPYC).", "r²SCAN+rVV10 energy and dipole of the stack in VASP, on 3×2 k-points (104 atoms): 1,153 s on 60 vCPUs (AMD EPYC).", "r²SCAN+rVV10 energy and dipole of the stack's lower sheet in VASP, on 3×2 k-points (72 atoms): 1,004 s on 60 vCPUs (Intel Xeon).", "r²SCAN+rVV10 energy and dipole of the stack's upper sheet in VASP, on 3×2 k-points (32 atoms): 482 s on 60 vCPUs (AMD EPYC)."]}